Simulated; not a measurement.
{"material": "amorphous Nb₂O₅", "defect": "interstitial Ag", "method": "These results are calculated by density functional theory, in the hybrid HSE06 unless a key names another functional. The film is modelled by 6 periodic cells, with no surface, which were chosen from 8 for a low energy and a wide gap. First the learned potential PET-MAD-S 1.6 quenched them from the melt at about 60 K/ps, with springs to keep hot anions from pairing. r²SCAN then aged each by keeping whichever of over 100 local disturbances lowered it, and r²SCAN+rVV10 relaxed it to zero stress. Plain r²SCAN then relaxed its atoms once more. Each site is a random hollow of a cell. The film only relaxes about the defect, and isn't melted or annealed with it, so an impurity that was there during growth may be bonded otherwise. The search can move the defect by a bond or more, and to another place at each charge. Our plane-wave PAW DFT code relaxed each charge at fixed volume and spin, first in r²SCAN (500 eV) from distorted starts and from the neighbouring charges' structures, and then in HSE06 (450 eV) from the best of those, at Γ. Spin–orbit coupling and zero-point motion are left out. Charged cells have Kumagai and Oba's correction, and vertical levels that of Gake et al., both in our own code, with the film's dielectric constants from perturbation theory in r²SCAN, at Γ in one to three of its cells.", "known_error": "In our tests, mostly on vacancies, H and main-group guests in oxides and nitrides, a site's thermodynamic level in HSE06 moved by 0.05 eV in VASP at the same structures (root mean square), by 0.2 in a cell four times as large, and by 0.2 with 60% more starts, which moved a mean of six sites by 0.1. Most hardly moved, and a few by 1 eV or more. Those starts moved HSE06's vertical levels by 0.4 eV, and formation energies in both HSE06 and r²SCAN by 0.2, apart from two sites in Si₃N₄. Where we compared them, HSE06's gaps of such cells lay from about 1.5 eV under measured ones (SiO₂ and AlN) to about 1 over (Nb₂O₅), so whether a level near an edge is in a real film's gap isn't settled.", "check_against_measurements": "In HSE06, eleven vertical levels in amorphous oxides were 0.9 eV from measured absorption, photoemission and detrapping energies (root mean square), which misses our bar of 0.6, though an absorption also has the attraction that these leave out. The error in a change was 1.2 eV, against 2.1 for predicting none. HSE06's thermodynamic levels in two silicate glasses failed against redox potentials in melts: under 80% of pairs were in order, and changes were worse than predicting none. A melt compensates each charge and these cells don't, and the errors follow the defect's charge, by about 1 eV for each unit.", "warnings": ["Some of these results are doubtful; see the notes after them."], "definitions": "A level is the Fermi level at which two relaxed charges are equal in energy, whatever barrier lies between them. A vertical level keeps the atoms of its first charge, and has no attraction between electron and hole. Each method's edges are its own highest filled and lowest empty levels of the same cell with nothing added. They can be tail states, and they and the film's own traps can lie on the miscoordinated atoms that a fast quench leaves. U is the level at which a charge gains an electron less that at which it loses one. It is given only at sites where every carrier is on or beside the defect, and the spin on the Ag changes in both steps with no bond between anions made or broken, so its mean needn't be the difference of the mean levels. A carrier counts as spread if under about half of it lies in a sphere of 15 atoms' volume. So small a cell can't hold a shallow, hydrogen-like state. A state with no unpaired electron is spin-restricted. Each method has its own state of each charge, which is the lowest that it found, except that one with a spread carrier has to be 0.7 eV lower to count, and one with a carrier trapped elsewhere 0.5 eV. Charges that weren't tried can be lower, as the film itself can trap further carriers. A bond is any contact within 0.45 Å of the covalent radii's sum that no third atom bridges at over 80°. Formation energies have the Fermi level at the method's own valence edge, and exchange atoms with fcc Ag. They leave out what the glass itself gained, where undoing the defect shows a gain. If the Ag held all the change, its formal valence would be the charge. An atom's spin or share is that in its Voronoi cell.", "charges_tried": ["+3", "+2", "+1", "0", "−1"], "site": "3 of 6", "place_angstrom": [7.37, 3.23, 3.34], "the_host_cells_atoms_by_number_of_bonds_in_r2scan": {"Nb": {"5": 15, "6": 15}, "O": {"1": 1, "2": 58, "3": 16}}, "structure_before_relaxing_made_from_the_r2scan_host": {"lattice_angstrom": [[11.75, 0.633, -0.668], [0.645, 11.845, -0.125], [-0.666, -0.126, 11.288]], "positions_angstrom": {"Nb1": [1.03, 0.92, 2.02], "Nb2": [6.25, 6.37, 5.54], "Nb3": [9.47, 6.59, 7.51], "Nb4": [0.09, 5.66, 10.86], "Nb5": [8.67, 11.7, 2.58], "Nb6": [3.38, 1.25, 7.48], "Nb7": [7.67, 9.99, 5.07], "Nb8": [6.0, 10.78, 8.37], "Nb9": [1.45, 8.86, 9.73], "Nb10": [4.15, 7.57, 7.63], "Nb11": [0.58, 3.43, 3.97], "Nb12": [4.41, 10.89, 3.3], "Nb13": [10.33, 3.9, 0.17], "Nb14": [7.87, 1.0, 9.8], "Nb15": [3.02, 8.23, 1.45], "Nb16": [5.35, 5.57, 0.38], "Nb17": [8.55, 8.78, 1.17], "Nb18": [7.04, 7.08, 9.2], "Nb19": [11.42, 10.81, 0.43], "Nb20": [7.35, 1.25, 6.17], "Nb21": [3.65, 2.7, 1.83], "Nb22": [4.13, 3.24, 5.2], "Nb23": [2.99, 4.23, 8.83], "Nb24": [11.64, 7.61, 2.38], "Nb25": [9.48, 4.25, 5.51], "Nb26": [8.15, 5.89, 2.36], "Nb27": [5.71, 0.15, 0.56], "Nb28": [2.42, 10.56, 6.39], "Nb29": [11.21, 9.23, 5.81], "Nb30": [0.96, 0.78, 9.57], "O31": [3.59, 1.39, 5.61], "O32": [8.13, 5.75, 6.13], "O33": [9.82, 11.8, 10.52], "O34": [11.18, 2.21, 0.68], "O35": [1.4, 8.02, 2.43], "O36": [2.39, 2.18, 9.06], "O37": [2.99, 0.69, 2.69], "O38": [10.12, 4.75, 7.2], "O39": [0.55, 10.19, 6.32], "O40": [8.37, 9.8, 3.23], "O41": [4.38, 6.92, 1.26], "O42": [5.96, 10.76, 4.26], "O43": [0.61, 1.54, 3.81], "O44": [8.98, 5.08, 0.81], "O45": [5.41, 10.92, 1.61], "O46": [3.13, 9.54, 0.25], "O47": [1.53, 0.48, 7.44], "O48": [7.92, 1.45, 7.94], "O49": [4.5, 1.59, 0.55], "O50": [10.93, 4.51, 10.37], "O51": [11.27, 4.06, 4.86], "O52": [7.1, 8.36, 5.47], "O53": [9.52, 9.92, 5.86], "O54": [7.16, 11.25, 6.5], "O55": [5.01, 0.95, 8.31], "O56": [6.58, 4.9, 1.52], "O57": [6.75, 6.25, 3.79], "O58": [10.7, 7.01, 9.0], "O59": [3.63, 3.28, 7.21], "O60": [3.09, 8.11, 9.21], "O61": [2.89, 8.8, 6.75], "O62": [5.62, 6.55, 10.44], "O63": [-0.64, 1.27, 9.3], "O64": [8.01, 10.63, 0.9], "O65": [1.81, 2.95, 2.11], "O66": [8.24, 7.96, 7.9], "O67": [11.47, 8.71, 4.04], "O68": [10.56, 7.38, 6.26], "O69": [1.22, 10.91, 1.94], "O70": [9.6, 7.29, 2.31], "O71": [5.97, 2.27, 5.8], "O72": [6.38, 1.14, 10.79], "O73": [8.73, 2.6, 5.62], "O74": [1.8, 1.0, 0.18], "O75": [5.57, 8.88, 8.31], "O76": [5.22, 10.97, 10.11], "O77": [4.25, 11.04, 7.22], "O78": [11.06, 4.28, 2.01], "O79": [1.36, 7.1, 11.11], "O80": [8.55, 2.7, 10.36], "O81": [10.53, 9.32, 1.21], "O82": [6.77, 1.03, 2.1], "O83": [4.68, 2.9, 3.36], "O84": [1.67, 10.66, 9.24], "O85": [4.66, 7.4, 5.75], "O86": [0.39, 8.4, 8.26], "O87": [2.94, 10.87, 4.67], "O88": [5.23, 4.76, 5.5], "O89": [3.89, 9.15, 2.89], "O90": [11.77, 6.78, 0.6], "O91": [7.25, 7.58, 1.66], "O92": [7.82, 8.21, 10.68], "O93": [10.33, 11.96, 1.94], "O94": [0.59, 5.56, 3.88], "O95": [3.26, 5.87, 7.88], "O96": [4.34, 4.32, 10.01], "O97": [5.9, 6.48, 7.7], "O98": [8.22, 5.74, 9.12], "O99": [8.58, 12.06, 4.48], "O100": [3.9, 4.32, 1.0], "O101": [2.45, 3.8, 4.68], "O102": [8.96, 4.92, 3.73], "O103": [1.45, 4.71, 9.76], "O104": [7.69, 11.03, 9.02], "O105": [-0.15, 9.23, 11.01], "Ag106": [7.37, 3.23, 3.34]}}, "gap_in_hse06_ev": 4.45, "gap_in_r2scan_ev": 3.34, "levels": [{"charges": "+3/+2", "above_valence_edge_in_hse06_ev": 2.65, "below_conduction_edge_in_hse06_ev": 1.79, "above_valence_edge_in_r2scan_ev": 1.43, "notes_on_hse06": ["Here a carrier lies mainly on the film's atoms beyond the defect's first neighbours at charge +3, in a trap that the film has anyway or that the defect made."]}, {"charges": "+2/+1", "above_valence_edge_in_hse06_ev": 0.56, "below_conduction_edge_in_hse06_ev": 3.89, "above_valence_edge_in_r2scan_ev": 0.14}, {"charges": "+1/0", "above_valence_edge_in_hse06_ev": 4.04, "below_conduction_edge_in_hse06_ev": 0.4, "above_valence_edge_in_r2scan_ev": 3.22, "notes_on_hse06": ["Here a carrier lies mainly on the film's atoms beyond the defect's first neighbours at charge 0, in a trap that the film has anyway or that the defect made."]}, {"charges": "0/−1", "above_valence_edge_in_hse06_ev": 4.12, "below_conduction_edge_in_hse06_ev": 0.33, "above_valence_edge_in_r2scan_ev": 3.28, "notes_on_hse06": ["Here a carrier lies mainly on the film's atoms beyond the defect's first neighbours at charge 0 and −1, in a trap that the film has anyway or that the defect made."]}, {"charges": "+3/+1", "above_valence_edge_in_hse06_ev": 1.61, "below_conduction_edge_in_hse06_ev": 2.84, "above_valence_edge_in_r2scan_ev": 0.78, "notes_on_hse06": ["Here a carrier lies mainly on the film's atoms beyond the defect's first neighbours at charge +3, in a trap that the film has anyway or that the defect made."]}], "vertical_levels": [{"from_charge": "+2", "to_charge": "+1", "above_valence_edge_in_hse06_ev": 1.97, "below_conduction_edge_in_hse06_ev": 2.48}], "states_in_hse06": [{"charge": "+3", "unpaired_electrons": 0, "carriers": "some trapped elsewhere in the film", "lowest_of_the_charges_tried_at_fermi_levels": "below 1.61 eV", "formation_energy_in_r2scan_ev": -3.13, "correction_included_in_hse06_ev": 1.07, "bonds_of_the_added_Ag": "O at 2.25, O at 2.43, O at 2.51, O at 2.53 Å", "new_bonds_between_anions": ["O34–O78 at 1.43 Å"], "trapped_pairs": [{"what": "two holes, in a new bond", "mainly_on": [{"atom": "O34", "from_the_added_atom_angstrom": 4.5, "bonds": "O at 1.43, Nb at 2.03, Nb at 2.17 Å"}, {"atom": "O78", "from_the_added_atom_angstrom": 4.0, "bonds": "O at 1.43, Nb at 2.04, Nb at 2.21 Å"}]}], "other_minima": [{"uncorrected_energy_over_this_in_hse06_ev": 0.86, "unpaired_electrons": 0, "carriers": "on or beside the defect"}], "unpaired_electrons_tried_in_either_method": [0, 2], "starts": {"HSE06": 3, "r²SCAN": 18}, "largest_force_ev_per_angstrom": 0.018, "relaxed_positions_of_atoms_that_moved_over_0.15_angstrom": {"Nb1": [1.17, 0.88, 2.06], "Nb12": [4.47, 10.73, 3.29], "Nb13": [10.16, 4.06, -0.06], "O34": [11.08, 2.58, 0.98], "O39": [0.64, 10.11, 6.18], "O42": [5.97, 10.61, 4.27], "O44": [8.99, 5.25, 0.78], "O63": [-0.68, 1.29, 9.13], "O67": [11.57, 8.51, 4.02], "O74": [1.54, 1.08, 0.19], "O78": [10.9, 3.73, 1.81], "O90": [11.66, 6.85, 0.47], "O94": [0.35, 5.3, 3.56], "O102": [8.86, 4.8, 3.66], "Ag106": [7.1, 3.09, 3.03]}}, {"charge": "+2", "unpaired_electrons": 1, "carriers": "on or beside the defect", "formation_energy_in_r2scan_ev": -1.69, "correction_included_in_hse06_ev": 0.68, "bonds_of_the_added_Ag": "O at 2.09, O at 2.15, O at 2.22, O at 2.41 Å", "atoms_with_most_spin": [{"atom": "Ag106", "spin": 0.53}, {"atom": "O102", "spin": 0.13, "from_the_added_atom_angstrom": 2.2, "bonds": "Nb at 1.98, Nb at 2.10, Ag at 2.15 Å"}, {"atom": "O83", "spin": 0.11, "from_the_added_atom_angstrom": 2.1, "bonds": "Nb at 1.89, Nb at 2.07, Ag at 2.09 Å"}, {"atom": "O56", "spin": 0.1, "from_the_added_atom_angstrom": 2.2, "bonds": "Nb at 1.85, Nb at 2.12, Ag at 2.22 Å"}], "unpaired_electrons_tried_in_either_method": [1], "starts": {"HSE06": 2, "r²SCAN": 12}, "largest_force_ev_per_angstrom": 0.033, "relaxed_positions_of_atoms_that_moved_over_0.15_angstrom": {"O51": [11.14, 4.21, 4.73], "O56": [6.56, 4.82, 1.69], "O62": [5.73, 6.39, 10.51], "O71": [6.15, 2.35, 5.51], "O73": [8.88, 2.48, 5.72], "O94": [0.72, 5.57, 3.78], "O102": [8.57, 4.46, 3.68], "Ag106": [6.68, 3.46, 3.44]}}, {"charge": "+1", "unpaired_electrons": 0, "carriers": "on or beside the defect", "lowest_of_the_charges_tried_at_fermi_levels": "above 1.61 eV and below 4.04 eV", "formation_energy_in_r2scan_ev": -1.56, "correction_included_in_hse06_ev": 0.3, "bonds_of_the_added_Ag": "O at 2.27, O at 2.43, O at 2.44, O at 2.49 Å", "unpaired_electrons_tried_in_either_method": [0, 2], "starts": {"HSE06": 1, "r²SCAN": 12}, "largest_force_ev_per_angstrom": 0.05, "relaxed_positions_of_atoms_that_moved_over_0.15_angstrom": {"O102": [8.81, 4.75, 3.7], "Ag106": [7.07, 3.09, 3.05]}}, {"charge": "0", "unpaired_electrons": 1, "carriers": "some trapped elsewhere in the film", "lowest_of_the_charges_tried_at_fermi_levels": "above 4.04 eV and below 4.12 eV", "formation_energy_in_r2scan_ev": 1.66, "bonds_of_the_added_Ag": "O at 2.27, O at 2.42, O at 2.47, O at 2.49 Å", "atoms_with_most_spin": [{"atom": "Nb7", "spin": 0.66, "from_the_added_atom_angstrom": 5.4, "bonds": "O at 1.78, O at 2.04, O at 2.05, O at 2.10, O at 2.10, O at 2.35 Å"}], "other_minima": [{"uncorrected_energy_over_this_in_hse06_ev": 0.06, "unpaired_electrons": 1}], "unpaired_electrons_tried_in_either_method": [1], "starts": {"HSE06": 2, "r²SCAN": 11}, "largest_force_ev_per_angstrom": 0.043, "relaxed_positions_of_atoms_that_moved_over_0.15_angstrom": {"O102": [8.82, 4.74, 3.7], "Ag106": [7.08, 3.08, 3.09]}}, {"charge": "−1", "unpaired_electrons": 2, "carriers": "some trapped elsewhere in the film", "lowest_of_the_charges_tried_at_fermi_levels": "above 4.12 eV", "formation_energy_in_r2scan_ev": 4.94, "correction_included_in_hse06_ev": -0.22, "bonds_of_the_added_Ag": "O at 2.25, O at 2.42, O at 2.45, O at 2.46 Å", "atoms_with_most_spin": [{"atom": "Nb7", "spin": 0.67, "from_the_added_atom_angstrom": 5.4, "bonds": "O at 1.77, O at 2.04, O at 2.05, O at 2.10, O at 2.11, O at 2.34 Å"}, {"atom": "Nb22", "spin": 0.6, "from_the_added_atom_angstrom": 3.7, "bonds": "O at 1.91, O at 1.94, O at 1.98, O at 2.03, O at 2.08, O at 2.18 Å"}], "other_minima": [{"uncorrected_energy_over_this_in_hse06_ev": 0.44, "unpaired_electrons": 0, "carriers": "some spread over the cell"}], "unpaired_electrons_tried_in_either_method": [0, 2], "starts": {"HSE06": 5, "r²SCAN": 14}, "largest_force_ev_per_angstrom": 0.042, "relaxed_positions_of_atoms_that_moved_over_0.15_angstrom": {"O102": [8.79, 4.72, 3.68], "Ag106": [7.08, 3.08, 3.04]}}], "notes_on_the_results": {"warnings": ["A later check found that this learned potential's quench tends to leave Nb₂O₅ too open. We haven't tested how that affects the defects."]}}